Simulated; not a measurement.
{"material": "YCu₂ on AlGaN₂(000-1)", "family": "contacts to nitride semiconductors", "design": {"semiconductor": "AlGaN2", "face": "(000-1)", "contact": "YCu2"}, "name": "YCu₂ on AlGaN₂(000-1)", "semiconductor": "AlGaN2", "semiconductor_face": "(000-1)", "contact": "YCu2", "contact_structure": "relaxed from COD 2310298", "contact_space_group": "Imma", "spin": "none, so any magnetic order is left out", "terminating_element": null, "segregated_element": null, "method": "Periodic cells of alternating semiconductor and contact, each with two interfaces and its own orientation of the contact, which takes the strain. The learned potential PET-MAD chose each cell's endings and arrangement. Our DFT code then relaxed all but the semiconductor's middle in r²SCAN (PAW, 480 eV). A barrier joins r²SCAN's Fermi level to the bulk's HSE06 band edges through the electrostatic potential in that middle, with spin–orbit coupling in the valence edge. It is the named face's, and the interface energy is the mean of that face's and the opposite one's. The interface energy is against the bulk semiconductor and the strained contact, whose strain energy is the learned potential's, at the chemical potentials given, which are in the middle of any range that is left free, and against the pure element for any added atoms. That with no reservoir has each cell at the potentials that favour it least, of those that the two crystals allow with the difference between the two mixed elements held as given. A relaxation has settled once its forces are under 0.12 eV/Å and the next step promises under 0.03 eV, or once they are under 0.35 eV/Å and two steps have gained under 0.03 eV.", "check_against_measurements": {"summary": "This method failed its comparison with measurements on such contacts. Against published electron barriers of 13 contacts on GaN and AlN, it was 1.16 eV off (root mean square), though studies of n-type and p-type layers differ by more than that among themselves. Within one study, the difference between two contacts was 1.00 eV off, which is worse than the 0.42 eV of predicting none. AlGaN₂, BN, most compounds and interface energies are unchecked. That comparison came before the search was made to favour stoichiometric faces, and a rerun of most of its cases was still worse than predicting none. The calculated gaps of GaN and AlN are 3.15 and 5.61 eV, against a measured 3.43 (Liu et al., MRS Proceedings) and 6.02 (Physical Review B 82, 075208, 2010). So these values are this method's, and aren't known to be a real contact's.", "properties": {}}, "notes": ["across this face the ordered alloy is a stack of pure planes, and each face is tried with only three of its four endings, so which parent compound's layer the contact meets, and a surplus of up to a plane, needn't be a preference", "on this polar face the barrier is rough, as the potential's slope in the semiconductor's middle is followed in a straight line to the face", "every interface is clean and at 0 K; the search lets the outer 3 to 4 Å of each crystal mix, which for a reactive metal can take up most or all of the contact, as that may be only 11 Å thick", "the search is short and can miss the lowest arrangement, and the barriers have no image lowering or band bending", "the k-mesh is shifted to leave out the zone's centre, so states at a band's very edge aren't sampled; a negative barrier means that the Fermi level lies in the band, and its size is rough", "VASP supplied the band edges' small steps from the k-mesh to the true extrema, and the spin–orbit shift", "the two mixed elements' chemical potentials differ as the energies of formation of AlN and GaN do, or as nearly as the contact allows", "in choosing the cells, any more or less N than a stoichiometric face has was priced at whichever end of the semiconductor's range of chemical potentials favours it least", "AlGaN₂ is an ordered crystal, which stands for the alloy with equal parts", "the search could add or remove outer atoms, so the element that meets the contact needn't be the one that usually ends this face"], "caution": "Some of these results are doubtful; see the notes after them.", "electron_barrier_eV": 2.21, "hole_barrier_eV": 1.98, "hse06_band_gap_eV": 4.18, "interface_energy_J_per_m2": 0.32, "interface_energy_with_no_reservoir_J_per_m2": 0.97, "values_are": "means over the cells", "cells_without_a_result": 0, "barrier_standard_error_eV": 0.26, "barrier_standard_error_is": "from these cells' scatter", "chemical_potentials_against_the_elements_eV": {"Al": -2.6, "Ga": -0.65, "N": -0.65, "Y": -0.39, "Cu": -0.19}, "cells": [{"contact_face": "(010)", "contact_strains_percent": [-0.4, -2.5], "area_angstrom2": 60.0, "formula": "Al27Cu32Ga28N60Y21", "electron_barrier_eV": 2.93, "hole_barrier_eV": 1.25, "interface_energy_J_per_m2": 0.15, "rough_electron_barrier_at_the_opposite_face_eV": 0.59, "k_mesh": [4, 4, 1], "largest_force_eV_per_angstrom": 0.105, "relaxation_settled": true, "thickest_mixed_layer_angstrom": 1.5, "contact_atoms": 53, "contact_atoms_over_3.6_angstrom_from_the_semiconductors": 38, "structure_from_the_learned_potential": {"lattice_angstrom": [[6.291, 5.448, 0.0], [-7.864, 2.724, 0.0], [3.827, -0.741, 37.638]], "species": ["Cu", "Cu", "Cu", "Cu", "Cu", "Cu", "Cu", "Cu", "Y", "Y", "N", "Y", "Y", "N", "N", "N", "Y", "Ga", "Ga", "N", "Ga", "N", "N", "Ga", "N", "N", "Ga", "N", "N", "Ga", "Ga", "Al", "Al", "Al", "Al", "Al", "Al", "Al", "N", "N", "N", "N", "N", "N", "N", "Ga", "Ga", "Ga", "Ga", "Ga", "Ga", "Ga", "N", "N", "N", "N", "N", "N", "N", "Al", "Al", "Al", "Al", "Al", "Al", "Al", "N", "N", "N", "N", "N", "N", "N", "Ga", "Ga", "Ga", "Ga", "Ga", "Ga", "Ga", "N", "N", "N", "N", "N", "N", "N", "Al", "Al", "Al", "Al", "Al", "Al", "Al", "N", "N", "N", "N", "N", "N", "N", "Ga", "Ga", "Ga", "Ga", "Ga", "Ga", "Ga", "N", "N", "N", "N", "N", "N", "N", "Al", "Al", "Al", "Al", "Al", "Al", "N", "N", "N", "N", "N", "N", "N", "Y", "Y", "Y", "Y", "Cu", "Cu", "Cu", "Cu", "Cu", "Cu", "Cu", "Cu", "Y", "Y", "Y", "Y", "Cu", "Cu", "Cu", "Cu", "Cu", "Cu", "Cu", "Cu", "Y", "Y", "Y", "Y", "Cu", "Cu", "Cu", "Cu", "Cu", "Cu", "Cu", "Cu", "Y", "Y", "Y", "Y"], "cartesian_positions_angstrom": [[-1.327, 6.535, -13.613], [-2.085, 4.216, -13.485], [-4.495, 3.794, -13.448], [1.02, 6.987, -13.344], [4.994, 5.603, -12.906], [2.644, 5.158, -12.799], [1.817, 2.9, -12.731], [-0.646, 2.473, -12.589], [-3.194, 5.734, -11.434], [0.021, 5.148, -11.235], [0.596, 2.758, -11.061], [-6.766, 3.182, -11.072], [-3.23, 2.007, -10.88], [-4.524, 4.158, -10.106], [-1.51, 6.561, -10.171], [1.788, 5.782, -9.95], [2.053, 3.362, -9.676], [-3.521, 3.754, -8.448], [-1.618, 6.423, -8.253], [-1.956, 2.701, -9.042], [1.498, 6.241, -8.1], [-3.096, 5.381, -7.384], [1.51, 2.791, -7.373], [-0.632, 3.52, -7.616], [-0.132, 5.417, -7.372], [-4.752, 2.648, -7.359], [-1.675, 1.25, -7.722], [6.157, 5.493, -7.371], [3.119, 5.578, -7.204], [-6.342, 3.616, -7.667], [3.236, 3.714, -7.144], [-4.699, 2.706, -5.432], [-3.032, 5.348, -5.416], [-1.529, 2.718, -5.353], [-0.013, 5.466, -5.44], [-0.041, -0.031, -5.409], [1.497, 2.714, -5.372], [3.124, 5.557, -5.301], [-6.305, 3.62, -4.902], [3.166, 3.617, -5.001], [-3.138, 3.591, -4.829], [-1.573, 6.35, -4.838], [-1.562, 0.9, -4.789], [0.022, 3.671, -4.788], [1.535, 6.373, -4.816], [-6.291, 3.632, -2.846], [3.145, 3.632, -2.846], [-3.145, 3.632, -2.846], [-1.573, 6.356, -2.846], [-1.573, 0.908, -2.846], [0.0, 3.632, -2.846], [1.573, 6.356, -2.846], [-4.718, 2.724, -2.178], [-3.145, 5.448, -2.178], [-1.573, 2.724, -2.178], [0.0, 5.448, -2.178], [0.0, 0.0, -2.178], [1.573, 2.724, -2.178], [3.145, 5.448, -2.178], [-4.718, 2.724, -0.286], [-3.145, 5.448, -0.286], [-1.573, 2.724, -0.286], [0.0, 5.448, -0.286], [0.0, 0.0, -0.286], [1.573, 2.724, -0.286], [3.145, 5.448, -0.286], [-6.291, 3.632, 0.286], [3.145, 3.632, 0.286], [-3.145, 3.632, 0.286], [-1.573, 6.356, 0.286], [-1.573, 0.908, 0.286], [0.0, 3.632, 0.286], [1.573, 6.356, 0.286], [-6.291, 3.632, 2.252], [3.145, 3.632, 2.252], [-3.145, 3.632, 2.252], [-1.573, 6.356, 2.252], [-1.573, 0.908, 2.252], [0.0, 3.632, 2.252], [1.573, 6.356, 2.252], [-4.718, 2.724, 2.919], [-3.145, 5.448, 2.919], [-1.573, 2.724, 2.919], [0.0, 5.448, 2.919], [0.0, 0.0, 2.919], [1.573, 2.724, 2.919], [3.145, 5.448, 2.919], [-4.714, 2.72, 4.818], [-3.142, 5.453, 4.82], [-1.567, 2.727, 4.812], [0.001, 5.449, 4.825], [0.001, -0.005, 4.813], [1.569, 2.723, 4.819], [3.142, 5.452, 4.813], [-6.293, 3.627, 5.393], [3.143, 3.636, 5.39], [-3.141, 3.631, 5.391], [-1.578, 6.361, 5.381], [-1.572, 0.908, 5.384], [-0.001, 3.625, 5.378], [1.58, 6.359, 5.382], [-1.57, 0.908, 7.329], [0.008, 3.686, 7.354], [3.152, 3.647, 7.347], [-3.137, 3.616, 7.349], [1.524, 6.341, 7.361], [-6.306, 3.629, 7.352], [-1.532, 6.326, 7.36], [-0.0, 5.448, 8.005], [1.572, 2.729, 7.99], [-3.143, 5.443, 7.988], [-4.723, 2.725, 8.004], [3.146, 5.479, 8.022], [-1.546, 2.711, 8.024], [6.265, 5.436, 8.032], [1.604, 2.74, 9.85], [-3.148, 5.404, 9.847], [-4.745, 2.754, 9.87], [3.1, 5.5, 9.878], [-1.492, 2.744, 9.881], [-1.597, 8.116, 9.897], [3.13, 3.661, 10.446], [-3.102, 3.624, 10.464], [-6.314, 3.611, 10.467], [-1.573, 0.91, 10.741], [-1.873, 6.47, 10.745], [1.827, 6.554, 10.761], [0.052, 3.323, 10.769], [-0.004, 5.464, 11.42], [-3.133, 2.216, 12.215], [4.345, 4.251, 12.221], [0.461, 1.669, 12.264], [-4.619, 4.463, 13.965], [-2.187, 4.841, 13.995], [-5.4, 2.141, 14.033], [-1.432, 7.192, 14.104], [1.676, 3.538, 14.428], [2.476, 5.776, 14.508], [-1.465, 0.808, 14.566], [-0.686, 3.073, 14.62], [-3.222, 2.806, 15.902], [-0.031, 5.525, 15.88], [1.097, 1.093, 15.916], [4.204, 3.756, 15.888], [2.472, 5.808, 17.284], [-0.687, 3.084, 17.296], [-1.434, 0.778, 17.288], [1.704, 3.516, 17.314], [-2.229, 4.872, 17.987], [-5.375, 2.15, 18.005], [-4.609, 4.447, 18.015], [-1.462, 7.168, 17.992], [0.706, 1.484, 19.397], [3.853, 4.214, 19.37], [-2.835, 2.378, 19.387], [0.317, 5.12, 19.36], [-1.477, 7.184, 20.74], [-4.613, 4.451, 20.735], [-5.387, 2.162, 20.761], [-2.23, 4.873, 20.694], [1.709, 3.51, 21.477], [-1.449, 0.792, 21.528], [-0.678, 3.076, 21.454], [2.452, 5.827, 21.454], [-3.206, 2.892, 22.871], [-0.131, 5.527, 22.816], [1.097, 1.042, 22.923], [4.263, 3.763, 22.835]]}, "structure_relaxed_in_r2scan": {"lattice_angstrom": [[6.291, 5.448, 0.0], [-7.864, 2.724, 0.0], [3.838, -0.625, 37.756]], "species": ["Cu", "Cu", "Cu", "Cu", "Cu", "Cu", "Cu", "Cu", "Y", "Y", "N", "Y", "Y", "N", "N", "N", "Y", "Ga", "Ga", "N", "Ga", "N", "N", "Ga", "N", "N", "Ga", "N", "N", "Ga", "Ga", "Al", "Al", "Al", "Al", "Al", "Al", "Al", "N", "N", "N", "N", "N", "N", "N", "Ga", "Ga", "Ga", "Ga", "Ga", "Ga", "Ga", "N", "N", "N", "N", "N", "N", "N", "Al", "Al", "Al", "Al", "Al", "Al", "Al", "N", "N", "N", "N", "N", "N", "N", "Ga", "Ga", "Ga", "Ga", "Ga", "Ga", "Ga", "N", "N", "N", "N", "N", "N", "N", "Al", "Al", "Al", "Al", "Al", "Al", "Al", "N", "N", "N", "N", "N", "N", "N", "Ga", "Ga", "Ga", "Ga", "Ga", "Ga", "Ga", "N", "N", "N", "N", "N", "N", "N", "Al", "Al", "Al", "Al", "Al", "Al", "N", "N", "N", "N", "N", "N", "N", "Y", "Y", "Y", "Y", "Cu", "Cu", "Cu", "Cu", "Cu", "Cu", "Cu", "Cu", "Y", "Y", "Y", "Y", "Cu", "Cu", "Cu", "Cu", "Cu", "Cu", "Cu", "Cu", "Y", "Y", "Y", "Y", "Cu", "Cu", "Cu", "Cu", "Cu", "Cu", "Cu", "Cu", "Y", "Y", "Y", "Y"], "cartesian_positions_angstrom": [[-1.317, 6.405, -13.599], [-2.095, 4.099, -13.599], [-4.492, 3.639, -13.512], [0.993, 6.854, -13.299], [4.943, 5.474, -12.978], [2.61, 4.995, -12.857], [1.886, 2.715, -12.824], [-0.666, 2.383, -12.662], [-3.074, 5.569, -11.4], [0.056, 5.018, -10.976], [0.702, 2.628, -11.305], [-7.056, 3.005, -11.102], [-3.38, 1.944, -11.081], [-3.623, 3.923, -10.013], [-1.508, 6.506, -10.068], [1.898, 5.742, -9.923], [2.104, 3.119, -9.799], [-3.28, 3.666, -8.137], [-1.563, 6.374, -8.144], [-1.651, 2.783, -7.339], [1.558, 6.292, -8.089], [-3.069, 5.425, -7.272], [1.577, 2.733, -7.28], [-0.084, 3.696, -8.135], [-0.031, 5.491, -7.301], [-4.749, 2.67, -7.343], [-1.561, 0.942, -7.606], [6.271, 5.415, -7.264], [3.132, 5.509, -7.181], [-6.335, 3.557, -8.166], [3.206, 3.653, -7.206], [-4.736, 2.72, -5.46], [-3.059, 5.402, -5.358], [-1.59, 2.771, -5.408], [0.003, 5.46, -5.436], [0.022, -0.029, -5.378], [1.5, 2.684, -5.389], [3.124, 5.526, -5.283], [-6.294, 3.622, -4.809], [3.153, 3.631, -4.885], [-3.163, 3.618, -4.81], [-1.556, 6.35, -4.786], [-1.553, 0.936, -4.824], [-0.017, 3.644, -4.818], [1.55, 6.375, -4.792], [-6.291, 3.632, -2.846], [3.145, 3.632, -2.846], [-3.145, 3.632, -2.846], [-1.573, 6.356, -2.846], [-1.573, 0.908, -2.846], [0.0, 3.632, -2.846], [1.573, 6.356, -2.846], [-4.718, 2.724, -2.178], [-3.145, 5.448, -2.178], [-1.573, 2.724, -2.178], [0.0, 5.448, -2.178], [0.0, 0.0, -2.178], [1.573, 2.724, -2.178], [3.145, 5.448, -2.178], [-4.718, 2.724, -0.286], [-3.145, 5.448, -0.286], [-1.573, 2.724, -0.286], [0.0, 5.448, -0.286], [0.0, 0.0, -0.286], [1.573, 2.724, -0.286], [3.145, 5.448, -0.286], [-6.291, 3.632, 0.286], [3.145, 3.632, 0.286], [-3.145, 3.632, 0.286], [-1.573, 6.356, 0.286], [-1.573, 0.908, 0.286], [0.0, 3.632, 0.286], [1.573, 6.356, 0.286], [-6.291, 3.632, 2.252], [3.145, 3.632, 2.252], [-3.145, 3.632, 2.252], [-1.573, 6.356, 2.252], [-1.573, 0.908, 2.252], [0.0, 3.632, 2.252], [1.573, 6.356, 2.252], [-4.718, 2.724, 2.919], [-3.145, 5.448, 2.919], [-1.573, 2.724, 2.919], [0.0, 5.448, 2.919], [0.0, 0.0, 2.919], [1.573, 2.724, 2.919], [3.145, 5.448, 2.919], [-4.715, 2.72, 4.824], [-3.141, 5.452, 4.825], [-1.566, 2.726, 4.817], [0.002, 5.449, 4.832], [0.002, -0.006, 4.817], [1.57, 2.724, 4.824], [3.142, 5.451, 4.818], [-6.292, 3.628, 5.386], [3.146, 3.636, 5.382], [-3.14, 3.63, 5.384], [-1.576, 6.362, 5.375], [-1.57, 0.908, 5.376], [0.0, 3.625, 5.371], [1.582, 6.359, 5.374], [-1.566, 0.908, 7.329], [0.01, 3.684, 7.359], [3.155, 3.645, 7.349], [-3.134, 3.618, 7.351], [1.528, 6.34, 7.365], [-6.302, 3.626, 7.355], [-1.528, 6.328, 7.368], [0.004, 5.448, 7.997], [1.576, 2.728, 7.975], [-3.138, 5.443, 7.979], [-4.718, 2.723, 7.992], [3.151, 5.475, 8.005], [-1.545, 2.71, 8.008], [6.27, 5.437, 8.021], [1.612, 2.736, 9.844], [-3.146, 5.404, 9.851], [-4.741, 2.753, 9.87], [3.106, 5.497, 9.872], [-1.493, 2.74, 9.877], [-1.594, 8.12, 9.899], [3.136, 3.658, 10.428], [-3.1, 3.625, 10.448], [-6.306, 3.613, 10.448], [-1.572, 0.911, 10.712], [-1.865, 6.469, 10.734], [1.825, 6.546, 10.737], [0.057, 3.328, 10.734], [0.002, 5.455, 11.401], [-3.132, 2.219, 12.21], [4.333, 4.251, 12.217], [0.478, 1.686, 12.259], [-4.617, 4.489, 13.942], [-2.211, 4.862, 14.0], [-5.394, 2.165, 14.039], [-1.431, 7.228, 14.118], [1.672, 3.562, 14.366], [2.495, 5.784, 14.495], [-1.473, 0.83, 14.545], [-0.69, 3.091, 14.545], [-3.203, 2.813, 15.955], [-0.015, 5.509, 15.902], [1.09, 1.131, 15.952], [4.182, 3.776, 15.947], [2.481, 5.804, 17.316], [-0.68, 3.086, 17.326], [-1.441, 0.79, 17.325], [1.698, 3.523, 17.38], [-2.236, 4.88, 17.995], [-5.384, 2.159, 17.983], [-4.597, 4.445, 18.032], [-1.462, 7.172, 17.956], [0.695, 1.468, 19.421], [3.841, 4.212, 19.449], [-2.835, 2.374, 19.433], [0.313, 5.137, 19.38], [-1.469, 7.176, 20.798], [-4.603, 4.434, 20.815], [-5.395, 2.152, 20.821], [-2.25, 4.876, 20.758], [1.709, 3.508, 21.505], [-1.472, 0.786, 21.562], [-0.674, 3.056, 21.461], [2.463, 5.808, 21.53], [-3.19, 2.868, 22.909], [-0.097, 5.497, 22.837], [1.057, 1.028, 22.933], [4.279, 3.751, 22.931]]}}, {"contact_face": "(001)", "contact_strains_percent": [5.1, -2.5], "area_angstrom2": 60.0, "formula": "Al27Cu24Ga28N59Y16", "electron_barrier_eV": 2.04, "hole_barrier_eV": 2.14, "interface_energy_J_per_m2": 0.36, "rough_electron_barrier_at_the_opposite_face_eV": 1.53, "k_mesh": [4, 4, 1], "largest_force_eV_per_angstrom": 0.042, "relaxation_settled": true, "thickest_mixed_layer_angstrom": 0.2, "contact_atoms": 40, "contact_atoms_over_3.6_angstrom_from_the_semiconductors": 23, "structure_from_the_learned_potential": {"lattice_angstrom": [[6.291, 5.448, 0.0], [-7.864, 2.724, 0.0], [0.584, -1.742, 33.861]], "species": ["Cu", "Cu", "Cu", "Cu", "Cu", "Cu", "Cu", "Cu", "Y", "Y", "Y", "Y", "N", "N", "N", "Ga", "Ga", "Ga", "N", "N", "N", "N", "N", "N", "N", "Ga", "Ga", "Ga", "Ga", "Al", "Al", "Al", "Al", "Al", "Al", "Al", "N", "N", "N", "N", "N", "N", "N", "Ga", "Ga", "Ga", "Ga", "Ga", "Ga", "Ga", "N", "N", "N", "N", "N", "N", "N", "Al", "Al", "Al", "Al", "Al", "Al", "Al", "N", "N", "N", "N", "N", "N", "N", "Ga", "Ga", "Ga", "Ga", "Ga", "Ga", "Ga", "N", "N", "N", "N", "N", "N", "N", "Al", "Al", "Al", "Al", "Al", "Al", "Al", "N", "N", "N", "N", "N", "N", "N", "Ga", "Ga", "Ga", "Ga", "Ga", "Ga", "Ga", "N", "N", "N", "N", "N", "N", "N", "Al", "Al", "Al", "Al", "Al", "Al", "N", "N", "N", "N", "N", "N", "N", "Y", "Y", "Y", "Y", "Cu", "Cu", "Cu", "Cu", "Cu", "Cu", "Cu", "Cu", "Y", "Y", "Y", "Y", "Cu", "Cu", "Cu", "Cu", "Cu", "Cu", "Cu", "Cu", "Y", "Y", "Y", "Y"], "cartesian_positions_angstrom": [[2.112, 4.03, -13.087], [-6.956, 3.143, -13.038], [-1.806, 5.379, -13.002], [-3.135, 1.826, -13.06], [4.124, 3.194, -11.767], [-1.117, 1.125, -12.028], [0.175, 4.924, -11.711], [1.122, 7.647, -11.727], [-1.959, 3.276, -10.485], [1.543, 2.322, -10.676], [2.78, 5.511, -10.553], [-1.594, 7.369, -10.429], [0.064, 3.861, -9.983], [-1.499, 1.0, -10.004], [3.377, 3.437, -9.959], [-1.553, 0.915, -8.033], [3.187, 3.595, -8.031], [0.082, 3.713, -8.038], [3.142, 5.457, -7.391], [-1.528, 2.748, -7.365], [1.589, 2.71, -7.353], [6.272, 5.446, -7.298], [-3.167, 5.465, -7.189], [0.05, 5.449, -7.226], [-4.782, 2.717, -7.21], [-3.187, 3.624, -7.418], [1.508, 6.437, -8.087], [-6.295, 3.574, -8.124], [-1.554, 6.298, -7.754], [-4.769, 2.699, -5.321], [-3.156, 5.49, -5.292], [-1.521, 2.704, -5.378], [0.029, 5.433, -5.347], [-0.0, 0.012, -5.383], [1.583, 2.717, -5.432], [3.137, 5.455, -5.446], [-6.306, 3.642, -4.81], [3.128, 3.651, -4.824], [-3.139, 3.621, -4.876], [-1.557, 6.362, -4.814], [-1.581, 0.903, -4.844], [0.015, 3.616, -4.823], [1.585, 6.348, -4.803], [-6.291, 3.632, -2.846], [3.145, 3.632, -2.846], [-3.145, 3.632, -2.846], [-1.573, 6.356, -2.846], [-1.573, 0.908, -2.846], [0.0, 3.632, -2.846], [1.573, 6.356, -2.846], [-4.718, 2.724, -2.178], [-3.145, 5.448, -2.178], [-1.573, 2.724, -2.178], [0.0, 5.448, -2.178], [0.0, 0.0, -2.178], [1.573, 2.724, -2.178], [3.145, 5.448, -2.178], [-4.718, 2.724, -0.286], [-3.145, 5.448, -0.286], [-1.573, 2.724, -0.286], [0.0, 5.448, -0.286], [0.0, 0.0, -0.286], [1.573, 2.724, -0.286], [3.145, 5.448, -0.286], [-6.291, 3.632, 0.286], [3.145, 3.632, 0.286], [-3.145, 3.632, 0.286], [-1.573, 6.356, 0.286], [-1.573, 0.908, 0.286], [0.0, 3.632, 0.286], [1.573, 6.356, 0.286], [-6.291, 3.632, 2.252], [3.145, 3.632, 2.252], [-3.145, 3.632, 2.252], [-1.573, 6.356, 2.252], [-1.573, 0.908, 2.252], [0.0, 3.632, 2.252], [1.573, 6.356, 2.252], [-4.718, 2.724, 2.919], [-3.145, 5.448, 2.919], [-1.573, 2.724, 2.919], [0.0, 5.448, 2.919], [0.0, 0.0, 2.919], [1.573, 2.724, 2.919], [3.145, 5.448, 2.919], [-4.716, 2.723, 4.816], [-3.145, 5.444, 4.811], [-1.578, 2.727, 4.805], [0.006, 5.452, 4.806], [0.004, 0.003, 4.811], [1.574, 2.719, 4.806], [3.143, 5.451, 4.812], [-6.288, 3.633, 5.398], [3.142, 3.63, 5.384], [-3.144, 3.63, 5.404], [-1.57, 6.353, 5.381], [-1.572, 0.914, 5.386], [-0.002, 3.631, 5.378], [1.572, 6.356, 5.404], [-0.006, 3.632, 7.315], [-1.569, 6.343, 7.324], [3.132, 3.636, 7.331], [-1.566, 0.926, 7.335], [-6.266, 3.615, 7.363], [-3.165, 3.619, 7.373], [1.576, 6.384, 7.374], [-1.576, 8.159, 7.982], [3.16, 5.452, 7.993], [-3.154, 5.457, 7.992], [0.001, 5.43, 8.023], [1.551, 2.728, 8.017], [-1.559, 2.742, 8.049], [-4.717, 2.728, 8.079], [6.228, 5.412, 9.841], [-3.146, 5.519, 9.853], [3.215, 5.422, 9.86], [-0.001, 5.421, 9.887], [1.535, 2.724, 9.879], [-1.537, 2.752, 9.93], [3.128, 3.593, 10.491], [-1.543, 6.366, 10.506], [-1.584, 0.932, 10.504], [1.601, 6.001, 10.625], [-6.625, 3.78, 10.636], [-2.835, 3.862, 10.684], [0.007, 3.641, 10.773], [-4.709, 2.733, 10.466], [1.866, 4.467, 12.199], [-1.755, 4.92, 12.299], [-0.163, 1.418, 12.314], [0.196, 7.293, 13.463], [-5.192, 4.367, 13.512], [-3.654, 2.347, 13.58], [3.909, 5.633, 13.794], [-1.979, 7.334, 14.595], [0.838, 3.114, 14.631], [1.705, 5.881, 14.763], [-3.13, 4.341, 14.816], [-1.777, 1.883, 15.895], [-5.845, 3.182, 15.908], [-0.675, 5.216, 16.115], [3.33, 3.838, 16.03], [1.947, 6.368, 17.153], [5.848, 4.965, 17.119], [0.711, 2.798, 17.113], [-3.259, 4.053, 17.211], [-1.266, 3.415, 18.415], [-5.223, 4.787, 18.368], [-0.029, 7.049, 18.394], [3.908, 5.687, 18.369], [1.277, 4.558, 19.536], [-2.632, 5.895, 19.524], [-3.787, 2.501, 19.76], [0.13, 1.169, 19.673]]}, "structure_relaxed_in_r2scan": {"lattice_angstrom": [[6.291, 5.448, 0.0], [-7.864, 2.724, 0.0], [0.58, -1.792, 33.913]], "species": ["Cu", "Cu", "Cu", "Cu", "Cu", "Cu", "Cu", "Cu", "Y", "Y", "Y", "Y", "N", "N", "N", "Ga", "Ga", "Ga", "N", "N", "N", "N", "N", "N", "N", "Ga", "Ga", "Ga", "Ga", "Al", "Al", "Al", "Al", "Al", "Al", "Al", "N", "N", "N", "N", "N", "N", "N", "Ga", "Ga", "Ga", "Ga", "Ga", "Ga", "Ga", "N", "N", "N", "N", "N", "N", "N", "Al", "Al", "Al", "Al", "Al", "Al", "Al", "N", "N", "N", "N", "N", "N", "N", "Ga", "Ga", "Ga", "Ga", "Ga", "Ga", "Ga", "N", "N", "N", "N", "N", "N", "N", "Al", "Al", "Al", "Al", "Al", "Al", "Al", "N", "N", "N", "N", "N", "N", "N", "Ga", "Ga", "Ga", "Ga", "Ga", "Ga", "Ga", "N", "N", "N", "N", "N", "N", "N", "Al", "Al", "Al", "Al", "Al", "Al", "N", "N", "N", "N", "N", "N", "N", "Y", "Y", "Y", "Y", "Cu", "Cu", "Cu", "Cu", "Cu", "Cu", "Cu", "Cu", "Y", "Y", "Y", "Y", "Cu", "Cu", "Cu", "Cu", "Cu", "Cu", "Cu", "Cu", "Y", "Y", "Y", "Y"], "cartesian_positions_angstrom": [[2.16, 4.047, -13.09], [-6.925, 3.233, -13.05], [-1.802, 5.353, -12.988], [-3.078, 1.865, -13.086], [4.156, 3.16, -11.696], [-1.088, 1.206, -12.009], [0.2, 4.891, -11.731], [1.218, 7.775, -11.771], [-1.954, 3.352, -10.445], [1.536, 2.358, -10.65], [2.798, 5.534, -10.564], [-1.526, 7.425, -10.497], [0.081, 3.882, -9.981], [-1.487, 1.036, -10.027], [3.337, 3.477, -9.951], [-1.535, 0.903, -8.044], [3.198, 3.593, -8.019], [0.084, 3.736, -8.03], [3.16, 5.453, -7.372], [-1.532, 2.75, -7.364], [1.585, 2.72, -7.342], [6.27, 5.429, -7.286], [-3.159, 5.465, -7.18], [0.047, 5.462, -7.22], [-4.784, 2.725, -7.204], [-3.192, 3.631, -7.434], [1.527, 6.431, -8.074], [-6.322, 3.577, -8.104], [-1.556, 6.256, -7.965], [-4.772, 2.701, -5.326], [-3.147, 5.494, -5.31], [-1.524, 2.704, -5.388], [0.015, 5.444, -5.366], [-0.003, -0.003, -5.408], [1.579, 2.718, -5.437], [3.139, 5.453, -5.45], [-6.31, 3.642, -4.797], [3.13, 3.648, -4.808], [-3.137, 3.622, -4.849], [-1.559, 6.363, -4.788], [-1.579, 0.904, -4.83], [0.011, 3.622, -4.812], [1.583, 6.347, -4.792], [-6.291, 3.632, -2.846], [3.145, 3.632, -2.846], [-3.145, 3.632, -2.846], [-1.573, 6.356, -2.846], [-1.573, 0.908, -2.846], [0.0, 3.632, -2.846], [1.573, 6.356, -2.846], [-4.718, 2.724, -2.178], [-3.145, 5.448, -2.178], [-1.573, 2.724, -2.178], [0.0, 5.448, -2.178], [0.0, 0.0, -2.178], [1.573, 2.724, -2.178], [3.145, 5.448, -2.178], [-4.718, 2.724, -0.286], [-3.145, 5.448, -0.286], [-1.573, 2.724, -0.286], [0.0, 5.448, -0.286], [0.0, 0.0, -0.286], [1.573, 2.724, -0.286], [3.145, 5.448, -0.286], [-6.291, 3.632, 0.286], [3.145, 3.632, 0.286], [-3.145, 3.632, 0.286], [-1.573, 6.356, 0.286], [-1.573, 0.908, 0.286], [0.0, 3.632, 0.286], [1.573, 6.356, 0.286], [-6.291, 3.632, 2.252], [3.145, 3.632, 2.252], [-3.145, 3.632, 2.252], [-1.573, 6.356, 2.252], [-1.573, 0.908, 2.252], [0.0, 3.632, 2.252], [1.573, 6.356, 2.252], [-4.718, 2.724, 2.919], [-3.145, 5.448, 2.919], [-1.573, 2.724, 2.919], [0.0, 5.448, 2.919], [0.0, 0.0, 2.919], [1.573, 2.724, 2.919], [3.145, 5.448, 2.919], [-4.718, 2.724, 4.821], [-3.148, 5.443, 4.816], [-1.58, 2.727, 4.809], [0.004, 5.453, 4.81], [0.004, 0.004, 4.816], [1.572, 2.719, 4.81], [3.14, 5.453, 4.818], [-6.288, 3.634, 5.397], [3.14, 3.632, 5.376], [-3.146, 3.629, 5.4], [-1.572, 6.354, 5.374], [-1.573, 0.915, 5.38], [-0.003, 3.633, 5.372], [1.569, 6.359, 5.401], [-0.008, 3.633, 7.316], [-1.571, 6.345, 7.326], [3.128, 3.637, 7.331], [-1.566, 0.926, 7.337], [-6.264, 3.615, 7.377], [-3.172, 3.616, 7.382], [1.572, 6.388, 7.387], [-1.576, 8.161, 7.97], [3.158, 5.452, 7.978], [-3.157, 5.457, 7.972], [-0.004, 5.429, 8.009], [1.549, 2.732, 8.007], [-1.559, 2.74, 8.031], [-4.718, 2.727, 8.093], [6.224, 5.416, 9.842], [-3.151, 5.523, 9.841], [3.213, 5.418, 9.855], [-0.012, 5.421, 9.888], [1.537, 2.725, 9.882], [-1.538, 2.749, 9.924], [3.132, 3.594, 10.471], [-1.553, 6.374, 10.479], [-1.59, 0.932, 10.48], [1.596, 5.993, 10.594], [-6.627, 3.78, 10.617], [-2.836, 3.866, 10.648], [0.003, 3.64, 10.755], [-4.71, 2.726, 10.572], [1.865, 4.482, 12.203], [-1.801, 4.933, 12.291], [-0.164, 1.428, 12.31], [0.217, 7.309, 13.509], [-5.183, 4.372, 13.556], [-3.64, 2.347, 13.616], [3.925, 5.638, 13.791], [-1.952, 7.372, 14.622], [0.844, 3.071, 14.65], [1.743, 5.912, 14.788], [-3.096, 4.31, 14.821], [-1.784, 1.845, 15.939], [-5.817, 3.171, 15.963], [-0.644, 5.181, 16.099], [3.355, 3.799, 15.992], [1.95, 6.313, 17.2], [5.868, 4.918, 17.14], [0.724, 2.772, 17.152], [-3.218, 4.069, 17.241], [-1.244, 3.398, 18.454], [-5.185, 4.815, 18.406], [-0.02, 6.998, 18.432], [3.916, 5.631, 18.401], [1.293, 4.534, 19.615], [-2.582, 5.868, 19.583], [-3.771, 2.492, 19.798], [0.169, 1.146, 19.718]]}}, {"contact_face": "(121)", "contact_strains_percent": [3.6, -2.1], "area_angstrom2": 42.8, "formula": "Al20Cu21Ga20N43Y14", "electron_barrier_eV": 1.68, "hole_barrier_eV": 2.5, "interface_energy_J_per_m2": 0.52, "rough_electron_barrier_at_the_opposite_face_eV": 1.09, "k_mesh": [6, 4, 1], "largest_force_eV_per_angstrom": 0.082, "relaxation_settled": true, "thickest_mixed_layer_angstrom": 2.2, "contact_atoms": 35, "contact_atoms_over_3.6_angstrom_from_the_semiconductors": 21, "structure_from_the_learned_potential": {"lattice_angstrom": [[4.718, 2.724, 0.0], [-6.291, 5.448, 0.0], [2.887, -2.418, 36.455]], "species": ["Cu", "Y", "Cu", "Cu", "Y", "Cu", "Cu", "Cu", "Y", "N", "Cu", "Y", "Y", "N", "N", "Y", "Ga", "Ga", "N", "N", "N", "N", "N", "Ga", "Ga", "Ga", "Al", "Al", "Al", "Al", "Al", "N", "N", "N", "N", "N", "Ga", "Ga", "Ga", "Ga", "Ga", "N", "N", "N", "N", "N", "Al", "Al", "Al", "Al", "Al", "N", "N", "N", "N", "N", "Ga", "Ga", "Ga", "Ga", "Ga", "N", "N", "N", "N", "N", "Al", "Al", "Al", "Al", "Al", "N", "N", "N", "N", "N", "Ga", "Ga", "Ga", "Ga", "Ga", "N", "N", "N", "N", "N", "Al", "Al", "Al", "Al", "Al", "N", "N", "N", "N", "N", "Y", "Cu", "Cu", "Y", "Cu", "Cu", "Y", "Y", "Cu", "Cu", "Cu", "Cu", "Y", "Y", "Cu", "Cu", "Cu", "Cu", "Y", "Y", "Cu", "Cu"], "cartesian_positions_angstrom": [[-3.105, 7.96, -15.103], [-3.093, 4.863, -13.846], [0.016, 4.884, -14.695], [-2.314, 1.877, -14.013], [0.596, 1.881, -14.052], [-0.937, 7.144, -14.777], [-0.834, 3.663, -12.543], [-0.579, 6.036, -12.634], [3.547, 2.286, -12.087], [1.695, 1.008, -12.225], [-4.259, 5.039, -10.934], [-2.94, 2.251, -11.201], [0.484, 1.928, -10.499], [3.233, 3.521, -10.171], [-3.133, 3.921, -9.853], [-1.38, 5.219, -10.036], [3.135, 3.602, -8.138], [-3.141, 3.619, -7.953], [1.608, 2.695, -7.354], [-0.001, 5.446, -7.286], [-0.008, 0.092, -7.261], [-1.584, 2.681, -7.332], [-3.17, 5.412, -7.216], [0.027, 3.597, -8.076], [1.629, 0.833, -8.128], [-1.602, 6.423, -7.273], [-3.202, 5.414, -5.316], [-1.564, 2.716, -5.428], [0.051, 5.399, -5.353], [-0.008, 0.102, -5.345], [1.59, 2.727, -5.441], [-4.718, 6.38, -4.798], [-3.139, 3.614, -4.805], [-1.568, 6.368, -4.914], [3.125, 3.651, -4.811], [0.007, 3.612, -4.836], [-4.718, 6.356, -2.846], [-3.145, 3.632, -2.846], [-1.573, 6.356, -2.846], [3.145, 3.632, -2.846], [0.0, 3.632, -2.846], [-3.145, 5.448, -2.178], [-1.573, 2.724, -2.178], [0.0, 5.448, -2.178], [0.0, 0.0, -2.178], [1.573, 2.724, -2.178], [-3.145, 5.448, -0.286], [-1.573, 2.724, -0.286], [0.0, 5.448, -0.286], [0.0, 0.0, -0.286], [1.573, 2.724, -0.286], [-4.718, 6.356, 0.286], [-3.145, 3.632, 0.286], [-1.573, 6.356, 0.286], [3.145, 3.632, 0.286], [0.0, 3.632, 0.286], [-4.718, 6.356, 2.252], [-3.145, 3.632, 2.252], [-1.573, 6.356, 2.252], [3.145, 3.632, 2.252], [0.0, 3.632, 2.252], [-3.145, 5.448, 2.919], [-1.573, 2.724, 2.919], [0.0, 5.448, 2.919], [0.0, 0.0, 2.919], [1.573, 2.724, 2.919], [-3.144, 5.448, 4.809], [-1.571, 2.727, 4.812], [0.002, 5.445, 4.804], [0.0, 0.0, 4.806], [1.573, 2.728, 4.805], [-4.721, 6.361, 5.384], [-3.15, 3.629, 5.396], [-1.567, 6.355, 5.388], [3.145, 3.633, 5.396], [0.003, 3.632, 5.405], [-1.556, 6.351, 7.33], [0.013, 3.631, 7.357], [-3.162, 3.627, 7.346], [1.559, 0.928, 7.323], [3.145, 3.634, 7.353], [-1.573, 2.738, 8.013], [-3.158, 5.465, 7.969], [-6.286, 5.444, 8.013], [-0.006, 5.434, 8.057], [1.585, 2.72, 8.066], [-1.617, 2.792, 9.875], [-3.164, 5.492, 9.809], [0.01, -0.036, 9.88], [-0.025, 5.417, 9.96], [1.649, 2.717, 9.957], [3.197, 3.701, 10.522], [-3.183, 3.675, 10.484], [-1.615, 6.336, 10.511], [0.036, 3.572, 10.614], [-4.738, 6.325, 10.62], [-3.7, 4.682, 12.463], [1.261, 4.316, 12.271], [-1.727, 6.76, 12.442], [-0.246, 1.777, 12.249], [2.268, 5.311, 14.286], [-0.958, 7.973, 14.466], [2.548, 2.375, 14.591], [-0.579, 4.985, 14.575], [-3.45, 4.633, 15.361], [-0.317, 1.934, 15.344], [-2.122, 6.453, 16.531], [1.028, 3.714, 16.541], [-1.886, 3.326, 17.348], [-4.944, 6.022, 17.368], [3.23, 3.111, 17.402], [0.002, 5.756, 17.441], [-0.821, 1.374, 19.792], [-3.822, 4.147, 19.507], [-2.04, 6.655, 19.472], [1.115, 3.613, 19.362], [-1.557, 3.684, 20.25], [1.463, 0.784, 20.514]]}, "structure_relaxed_in_r2scan": {"lattice_angstrom": [[4.718, 2.724, 0.0], [-6.291, 5.448, 0.0], [2.868, -2.639, 36.528]], "species": ["Cu", "Y", "Cu", "Cu", "Y", "Cu", "Cu", "Cu", "Y", "N", "Cu", "Y", "Y", "N", "N", "Y", "Ga", "Ga", "N", "N", "N", "N", "N", "Ga", "Ga", "Ga", "Al", "Al", "Al", "Al", "Al", "N", "N", "N", "N", "N", "Ga", "Ga", "Ga", "Ga", "Ga", "N", "N", "N", "N", "N", "Al", "Al", "Al", "Al", "Al", "N", "N", "N", "N", "N", "Ga", "Ga", "Ga", "Ga", "Ga", "N", "N", "N", "N", "N", "Al", "Al", "Al", "Al", "Al", "N", "N", "N", "N", "N", "Ga", "Ga", "Ga", "Ga", "Ga", "N", "N", "N", "N", "N", "Al", "Al", "Al", "Al", "Al", "N", "N", "N", "N", "N", "Y", "Cu", "Cu", "Y", "Cu", "Cu", "Y", "Y", "Cu", "Cu", "Cu", "Cu", "Y", "Y", "Cu", "Cu", "Cu", "Cu", "Y", "Y", "Cu", "Cu"], "cartesian_positions_angstrom": [[-3.095, 7.995, -15.133], [-3.077, 4.883, -13.923], [0.05, 4.959, -14.758], [-2.303, 1.89, -14.056], [0.623, 1.939, -14.064], [-0.95, 7.189, -14.736], [-0.802, 3.691, -12.575], [-0.539, 6.031, -12.657], [3.571, 2.255, -12.08], [1.658, 0.982, -12.25], [-4.158, 5.03, -11.002], [-2.905, 2.25, -11.249], [0.481, 1.915, -10.523], [3.22, 3.506, -10.169], [-3.109, 3.886, -9.86], [-1.338, 5.158, -10.097], [3.135, 3.6, -8.16], [-3.135, 3.624, -7.969], [1.621, 2.708, -7.318], [-0.0, 5.443, -7.283], [-0.013, 0.087, -7.249], [-1.574, 2.683, -7.333], [-3.164, 5.414, -7.207], [0.053, 3.592, -8.075], [1.634, 0.849, -8.136], [-1.601, 6.425, -7.413], [-3.186, 5.424, -5.33], [-1.566, 2.707, -5.44], [0.03, 5.409, -5.366], [-0.011, 0.074, -5.356], [1.59, 2.724, -5.438], [-4.72, 6.37, -4.786], [-3.139, 3.613, -4.8], [-1.57, 6.364, -4.846], [3.132, 3.643, -4.792], [0.003, 3.61, -4.819], [-4.718, 6.356, -2.846], [-3.145, 3.632, -2.846], [-1.573, 6.356, -2.846], [3.145, 3.632, -2.846], [0.0, 3.632, -2.846], [-3.145, 5.448, -2.178], [-1.573, 2.724, -2.178], [0.0, 5.448, -2.178], [0.0, 0.0, -2.178], [1.573, 2.724, -2.178], [-3.145, 5.448, -0.286], [-1.573, 2.724, -0.286], [0.0, 5.448, -0.286], [0.0, 0.0, -0.286], [1.573, 2.724, -0.286], [-4.718, 6.356, 0.286], [-3.145, 3.632, 0.286], [-1.573, 6.356, 0.286], [3.145, 3.632, 0.286], [0.0, 3.632, 0.286], [-4.718, 6.356, 2.252], [-3.145, 3.632, 2.252], [-1.573, 6.356, 2.252], [3.145, 3.632, 2.252], [0.0, 3.632, 2.252], [-3.145, 5.448, 2.919], [-1.573, 2.724, 2.919], [0.0, 5.448, 2.919], [0.0, 0.0, 2.919], [1.573, 2.724, 2.919], [-3.143, 5.455, 4.817], [-1.57, 2.731, 4.821], [0.004, 5.453, 4.813], [0.0, 0.009, 4.815], [1.576, 2.736, 4.812], [-4.718, 6.371, 5.374], [-3.146, 3.638, 5.386], [-1.565, 6.363, 5.377], [3.146, 3.641, 5.393], [0.006, 3.639, 5.391], [-1.553, 6.366, 7.339], [0.019, 3.644, 7.362], [-3.155, 3.642, 7.356], [1.57, 0.944, 7.331], [3.149, 3.651, 7.367], [-1.566, 2.757, 8.001], [-3.149, 5.478, 7.955], [-6.277, 5.462, 7.985], [-0.0, 5.448, 8.034], [1.588, 2.737, 8.046], [-1.606, 2.803, 9.887], [-3.156, 5.516, 9.821], [0.024, -0.002, 9.874], [-0.014, 5.435, 9.958], [1.646, 2.727, 9.971], [3.201, 3.71, 10.48], [-3.176, 3.701, 10.446], [-1.593, 6.37, 10.458], [0.044, 3.597, 10.59], [-4.728, 6.344, 10.572], [-3.748, 4.611, 12.47], [1.159, 4.253, 12.325], [-1.785, 6.731, 12.418], [-0.306, 1.746, 12.29], [2.209, 5.259, 14.289], [-0.993, 7.95, 14.464], [2.5, 2.261, 14.616], [-0.654, 4.926, 14.593], [-3.511, 4.575, 15.378], [-0.37, 1.874, 15.331], [-2.136, 6.38, 16.552], [1.002, 3.633, 16.543], [-1.881, 3.238, 17.36], [-4.973, 5.964, 17.449], [3.191, 3.005, 17.395], [-0.017, 5.668, 17.449], [-0.768, 1.262, 19.702], [-3.837, 4.051, 19.526], [-2.027, 6.518, 19.515], [1.12, 3.599, 19.406], [-1.609, 3.48, 20.277], [1.457, 0.678, 20.546]]}}, {"contact_face": "(011)", "contact_strains_percent": [4.6, -3.7], "area_angstrom2": 42.8, "formula": "Al19Cu23Ga20N43Y15", "electron_barrier_eV": 2.17, "hole_barrier_eV": 2.01, "interface_energy_J_per_m2": 0.27, "rough_electron_barrier_at_the_opposite_face_eV": 1.05, "k_mesh": [6, 4, 1], "largest_force_eV_per_angstrom": 0.102, "relaxation_settled": true, "thickest_mixed_layer_angstrom": 2.0, "contact_atoms": 38, "contact_atoms_over_3.6_angstrom_from_the_semiconductors": 25, "structure_from_the_learned_potential": {"lattice_angstrom": [[-4.718, 2.724, 0.0], [-6.291, -5.448, 0.0], [-1.846, -1.374, 37.649]], "species": ["Cu", "Cu", "Cu", "Cu", "Y", "Y", "N", "N", "Y", "N", "Y", "Ga", "Ga", "N", "N", "N", "N", "N", "Ga", "Ga", "Ga", "Al", "Al", "Al", "Al", "Al", "N", "N", "N", "N", "N", "Ga", "Ga", "Ga", "Ga", "Ga", "N", "N", "N", "N", "N", "Al", "Al", "Al", "Al", "Al", "N", "N", "N", "N", "N", "Ga", "Ga", "Ga", "Ga", "Ga", "N", "N", "N", "N", "N", "Al", "Al", "Al", "Al", "Al", "N", "N", "N", "N", "N", "Ga", "Ga", "Ga", "Ga", "Ga", "N", "N", "N", "N", "N", "Al", "Al", "Al", "Al", "N", "N", "N", "N", "N", "Y", "Y", "Y", "Cu", "Cu", "Cu", "Cu", "Cu", "Y", "Cu", "Cu", "Y", "Y", "Y", "Cu", "Cu", "Cu", "Cu", "Cu", "Cu", "Cu", "Cu", "Y", "Y", "Y", "Y", "Cu", "Cu", "Cu", "Cu"], "cartesian_positions_angstrom": [[-5.548, -2.434, -13.066], [-2.239, 0.123, -13.246], [-6.294, -4.739, -13.151], [-3.148, -2.058, -12.889], [-4.885, 0.378, -12.161], [-8.412, -2.316, -12.219], [-6.75, -0.851, -12.067], [-5.292, 1.122, -10.032], [-6.546, -4.847, -10.353], [-9.097, -1.846, -10.037], [-2.656, -2.815, -10.124], [-4.816, 0.91, -8.18], [-9.297, -1.834, -8.079], [-3.233, 0.066, -7.321], [-6.239, -5.449, -7.392], [-6.261, -0.023, -7.303], [-4.736, -2.79, -7.268], [-7.819, -2.688, -7.235], [-6.216, -1.958, -8.298], [-1.584, 0.938, -7.509], [-3.16, -1.81, -7.298], [-7.847, -2.674, -5.361], [-6.231, -0.044, -5.396], [-4.781, -2.775, -5.367], [-3.178, 0.051, -5.331], [0.042, -0.021, -5.418], [-9.442, -1.836, -4.81], [-3.149, -1.818, -4.942], [-6.281, -1.815, -4.794], [-4.725, 0.921, -4.815], [-7.847, -4.542, -4.896], [-9.436, -1.816, -2.846], [-3.145, -1.816, -2.846], [-6.291, -1.816, -2.846], [-4.718, 0.908, -2.846], [-7.864, -4.54, -2.846], [-7.864, -2.724, -2.178], [-6.291, 0.0, -2.178], [-4.718, -2.724, -2.178], [-3.145, 0.0, -2.178], [0.0, 0.0, -2.178], [-7.864, -2.724, -0.286], [-6.291, 0.0, -0.286], [-4.718, -2.724, -0.286], [-3.145, 0.0, -0.286], [0.0, 0.0, -0.286], [-9.436, -1.816, 0.286], [-3.145, -1.816, 0.286], [-6.291, -1.816, 0.286], [-4.718, 0.908, 0.286], [-7.864, -4.54, 0.286], [-9.436, -1.816, 2.252], [-3.145, -1.816, 2.252], [-6.291, -1.816, 2.252], [-4.718, 0.908, 2.252], [-7.864, -4.54, 2.252], [-7.864, -2.724, 2.919], [-6.291, 0.0, 2.919], [-4.718, -2.724, 2.919], [-3.145, 0.0, 2.919], [0.0, 0.0, 2.919], [-7.858, -2.72, 4.806], [-6.291, -0.001, 4.816], [-4.721, -2.722, 4.813], [-3.148, -0.002, 4.815], [0.005, -0.002, 4.806], [-9.432, -1.816, 5.391], [-3.15, -1.821, 5.39], [-6.293, -1.819, 5.406], [-4.721, 0.912, 5.391], [-7.858, -4.536, 5.372], [-7.847, -4.525, 7.31], [-9.431, -1.812, 7.34], [-3.129, -1.843, 7.35], [-4.745, 0.906, 7.354], [-6.298, -1.798, 7.377], [-3.129, 0.002, 7.942], [-4.724, -2.726, 8.037], [-6.289, -5.429, 8.015], [-7.879, -2.734, 8.047], [-6.291, -0.001, 8.054], [-3.098, 0.014, 9.776], [-4.74, -2.728, 9.913], [-6.24, -5.406, 9.889], [-7.93, -2.816, 9.93], [-4.389, 1.104, 10.564], [-9.395, -1.782, 10.604], [-1.543, 0.826, 10.608], [-3.446, -1.598, 10.619], [-6.371, -2.2, 10.715], [-6.251, -0.022, 10.413], [-6.152, -3.664, 12.342], [-3.199, 0.898, 12.398], [-3.618, -1.933, 12.562], [-8.252, -1.719, 12.521], [-6.083, 1.314, 13.486], [-4.803, -0.706, 14.332], [-8.023, -3.185, 14.482], [-7.641, -0.374, 15.148], [-2.575, 0.024, 15.246], [-5.791, -2.71, 15.362], [-4.441, 2.407, 15.465], [-4.607, -0.806, 17.339], [-7.755, -3.514, 17.408], [-4.89, -3.791, 17.442], [-1.766, -1.072, 17.426], [-7.415, -0.463, 18.233], [-4.304, 2.293, 18.35], [-6.052, -2.281, 19.369], [-2.917, 0.442, 19.337], [-3.887, -1.632, 20.234], [-7.0, -4.396, 20.251], [-8.868, -1.862, 20.314], [-5.801, 0.797, 20.279], [-5.917, -2.399, 22.292], [-2.832, 0.495, 22.18], [-6.322, -5.364, 22.647], [-3.046, -2.649, 22.5], [-8.663, -2.159, 23.175], [-5.464, 0.422, 23.174]]}, "structure_relaxed_in_r2scan": {"lattice_angstrom": [[-4.718, 2.724, 0.0], [-6.291, -5.448, 0.0], [-2.007, -1.089, 37.617]], "species": ["Cu", "Cu", "Cu", "Cu", "Y", "Y", "N", "N", "Y", "N", "Y", "Ga", "Ga", "N", "N", "N", "N", "N", "Ga", "Ga", "Ga", "Al", "Al", "Al", "Al", "Al", "N", "N", "N", "N", "N", "Ga", "Ga", "Ga", "Ga", "Ga", "N", "N", "N", "N", "N", "Al", "Al", "Al", "Al", "Al", "N", "N", "N", "N", "N", "Ga", "Ga", "Ga", "Ga", "Ga", "N", "N", "N", "N", "N", "Al", "Al", "Al", "Al", "Al", "N", "N", "N", "N", "N", "Ga", "Ga", "Ga", "Ga", "Ga", "N", "N", "N", "N", "N", "Al", "Al", "Al", "Al", "N", "N", "N", "N", "N", "Y", "Y", "Y", "Cu", "Cu", "Cu", "Cu", "Cu", "Y", "Cu", "Cu", "Y", "Y", "Y", "Cu", "Cu", "Cu", "Cu", "Cu", "Cu", "Cu", "Cu", "Y", "Y", "Y", "Y", "Cu", "Cu", "Cu", "Cu"], "cartesian_positions_angstrom": [[-5.455, -2.559, -12.946], [-2.111, -0.06, -13.217], [-6.178, -4.856, -13.102], [-3.041, -2.241, -12.812], [-4.742, 0.209, -12.091], [-8.324, -2.481, -12.056], [-6.616, -1.041, -12.056], [-5.131, 0.918, -10.024], [-6.455, -5.069, -10.372], [-9.028, -1.751, -10.007], [-2.512, -2.953, -10.061], [-4.775, 0.9, -8.116], [-9.292, -1.849, -8.051], [-3.205, 0.076, -7.266], [-6.237, -5.449, -7.396], [-6.29, -0.024, -7.297], [-4.714, -2.793, -7.235], [-7.826, -2.747, -7.217], [-6.249, -1.98, -8.13], [-1.619, 0.952, -8.052], [-3.166, -1.771, -7.321], [-7.858, -2.729, -5.378], [-6.239, -0.036, -5.386], [-4.762, -2.779, -5.343], [-3.148, 0.084, -5.355], [0.009, 0.003, -5.475], [-9.442, -1.844, -4.795], [-3.144, -1.809, -4.881], [-6.287, -1.821, -4.787], [-4.726, 0.93, -4.805], [-7.842, -4.548, -4.808], [-9.436, -1.816, -2.846], [-3.145, -1.816, -2.846], [-6.291, -1.816, -2.846], [-4.718, 0.908, -2.846], [-7.864, -4.54, -2.846], [-7.864, -2.724, -2.178], [-6.291, 0.0, -2.178], [-4.718, -2.724, -2.178], [-3.145, 0.0, -2.178], [0.0, 0.0, -2.178], [-7.864, -2.724, -0.286], [-6.291, 0.0, -0.286], [-4.718, -2.724, -0.286], [-3.145, 0.0, -0.286], [0.0, 0.0, -0.286], [-9.436, -1.816, 0.286], [-3.145, -1.816, 0.286], [-6.291, -1.816, 0.286], [-4.718, 0.908, 0.286], [-7.864, -4.54, 0.286], [-9.436, -1.816, 2.252], [-3.145, -1.816, 2.252], [-6.291, -1.816, 2.252], [-4.718, 0.908, 2.252], [-7.864, -4.54, 2.252], [-7.864, -2.724, 2.919], [-6.291, 0.0, 2.919], [-4.718, -2.724, 2.919], [-3.145, 0.0, 2.919], [0.0, 0.0, 2.919], [-7.858, -2.72, 4.811], [-6.291, -0.002, 4.821], [-4.721, -2.722, 4.82], [-3.149, -0.003, 4.821], [0.004, -0.004, 4.811], [-9.433, -1.817, 5.376], [-3.147, -1.821, 5.381], [-6.293, -1.818, 5.397], [-4.721, 0.911, 5.384], [-7.858, -4.536, 5.36], [-7.848, -4.528, 7.307], [-9.434, -1.815, 7.334], [-3.123, -1.844, 7.355], [-4.744, 0.902, 7.363], [-6.299, -1.797, 7.383], [-3.125, -0.0, 7.932], [-4.72, -2.729, 8.007], [-6.29, -5.431, 7.998], [-7.883, -2.736, 8.023], [-6.288, -0.002, 8.062], [-3.09, 0.017, 9.777], [-4.737, -2.735, 9.89], [-6.236, -5.403, 9.884], [-7.941, -2.815, 9.921], [-4.377, 1.107, 10.545], [-9.395, -1.78, 10.577], [-1.54, 0.83, 10.586], [-3.453, -1.6, 10.587], [-6.369, -2.205, 10.649], [-6.239, -0.028, 10.47], [-6.167, -3.631, 12.304], [-3.218, 0.896, 12.406], [-3.591, -1.945, 12.537], [-8.316, -1.722, 12.628], [-6.099, 1.288, 13.503], [-4.834, -0.742, 14.322], [-8.031, -3.245, 14.532], [-7.678, -0.389, 15.182], [-2.63, -0.006, 15.268], [-5.814, -2.727, 15.414], [-4.515, 2.421, 15.47], [-4.62, -0.774, 17.397], [-7.787, -3.483, 17.476], [-4.901, -3.787, 17.46], [-1.79, -1.059, 17.471], [-7.44, -0.447, 18.261], [-4.338, 2.33, 18.355], [-6.065, -2.225, 19.413], [-2.951, 0.526, 19.405], [-3.902, -1.56, 20.258], [-7.046, -4.304, 20.301], [-8.907, -1.824, 20.39], [-5.808, 0.878, 20.308], [-5.92, -2.29, 22.322], [-2.876, 0.552, 22.229], [-6.354, -5.23, 22.704], [-3.057, -2.596, 22.516], [-8.7, -2.08, 23.231], [-5.516, 0.562, 23.234]]}}], "notes_on_the_results": {"notes": ["in cells 2 and 4 one or more of the contact's atoms have at least four N neighbours, as in their nitride, which the mixed layer's thickness can miss; the barrier is that of this reacted interface", "in cells 1 and 4 the two interfaces together hold much more N than the semiconductor's formula gives, as the search could add and remove atoms; a real contact with less N to draw on could have another barrier", "in 3 of its 4 cells the two crystals have mixed, so the interface isn't abrupt: the barrier there is that of the mixed layer found, and not of the contact's own crystal and face, and the interface energy includes the heat of that reaction, as far as this thin cell and short search let it go", "the search could add or remove atoms at the chemical potentials given, as if from a reservoir, and the interface energy includes what that gained; had the two crystals been their only source, with pure elements left over or the alloy's proportions shifted, the same cells would give 0.97 J/m², or less if those elements reacted in turn"]}, "run_times": ["structure search with the learned potential PET-MAD, 8 runs (111 to 168 atoms): 461 to 788 s each on 16 vCPUs (AMD EPYC, Intel Xeon).", "r²SCAN relaxation in our DFT code, 4 runs (118 to 168 atoms): 259 to 1,079 s each on 16 vCPUs (Intel Xeon).", "r²SCAN single point in our DFT code (168 atoms): 2,696 s on 16 vCPUs (Intel Xeon).", "r²SCAN single point in our DFT code, 3 runs (118 to 154 atoms): 210 to 292 s each on 16 vCPUs (Intel Xeon)."]}